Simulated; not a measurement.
{"formula": "Bi2CdHfO6", "space_group": "R3", "property": "orbital make-up of the electronic states", "method": {"name": "r²SCAN, with Löwdin's projections of the states", "program": "our DFT code", "known_error": "In our tests on 61 crystals, our DFT code and VASP agreed within 0.05 eV on a centre and 1 point on a share nine times in ten, but another choice of orbitals often changes a share by 10 to 60% of itself, and typically moves a centre by 0.1 eV, or by 0.3 for an early metal's d and 0.7 for a metal's p."}, "notes": ["Our DFT code projects the states on free atoms' orbitals, made orthogonal by Löwdin's method, and our own script averages over energy, so counts and shares are approximate.", "A shell's centre is the mean energy of the middle 80% of its filled states, over all its element's atoms, and its marks are the means around their 10% and 90% points. Its count includes its share of the bonds, so a formally empty shell has one too.", "What a shell has below the lowest energy that is counted, as in the 2s bands of N, O and F, is left out, so its count can be short.", "In our tests against measurement (in arXiv:1505.05245 and arXiv:2007.11150), r²SCAN put the d states of Zn and Cd 1.6 to 3.2 eV too high.", "Energies are from the valence-band top, and states are counted down to −12 eV, or −17 for Bi 6s and Cd 4d. A shell may have gaps between its marks, so its centre is a mean and needn't be a level. Weight in a distant band can pull a mark far out, and the centre too.", "The shares of the highest filled and the lowest empty state are means over any states that are degenerate with them. Those within 0.3 eV can differ, since a flatter band nearby can outweigh that state.", "The rest of the states lies in shells that aren't named, such as most elements' outer s, or in no orbital, as between the atoms. Most metals' empty p shells aren't projected on, so their neighbours' counts and shares take in part of that weight.", "These states are calculated without spin–orbit coupling, which would split Bi 6p and Hf 5d.", "The remaining notes are on the crystal's structure and ground state.", "With spin–orbit coupling a gap in r²SCAN is usually too narrow, so it needn't be nearer the real one than the gap without."], "structure": {"cell": {"a": 5.886, "c": 14.72}, "sites": [["Bi", "3a", 0, 0, 0], ["Bi", "3a", 0, 0, 0.4991], ["Cd", "3a", 0, 0, 0.2213], ["Hf", "3a", 0, 0, 0.7117], ["O", "9b", 0.0844, 0.3459, 0.7703], ["O", "9b", 0.0867, 0.6987, 0.2749]], "relaxed_in": "r²SCAN", "starting_structure": "a calculated one from the Alexandria database"}, "values": {"filled_shells": {"Bi 6s": {"electrons_per_atom": 1.8, "centre_eV": -8.11, "lower_mark_eV": -9.8, "upper_mark_eV": -0.7}, "Bi 6p": {"electrons_per_atom": 1.3, "centre_eV": -3.49, "lower_mark_eV": -5.0, "upper_mark_eV": -1.5}, "Cd 4d": {"electrons_per_atom": 9.9, "centre_eV": -6.58, "lower_mark_eV": -6.7, "upper_mark_eV": -4.9}, "Hf 5d": {"electrons_per_atom": 1.7, "centre_eV": -3.21, "lower_mark_eV": -5.9, "upper_mark_eV": -1.2}, "O 2p": {"electrons_per_atom": 5.0, "centre_eV": -2.36, "lower_mark_eV": -4.9, "upper_mark_eV": -0.6}}, "shares_within_0.3_eV_of_the_valence_band_top_percent": {"O 2p": 80, "Bi 6s": 12, "Bi 6p": 2, "Hf 5d": 2, "Cd 4d": 2, "the rest": 3}, "shares_within_0.3_eV_of_the_conduction_band_bottom_percent": {"Bi 6p": 53, "O 2p": 16, "Hf 5d": 6, "Bi 6s": 1, "the rest": 25}, "shares_of_the_highest_filled_state_percent": {"O 2p": 80, "Bi 6s": 14, "Cd 4d": 2, "Hf 5d": 1, "Bi 6p": 1, "the rest": 2}, "shares_of_the_lowest_empty_state_percent": {"Bi 6p": 51, "O 2p": 16, "Hf 5d": 6, "the rest": 26}}, "ground_state": {"method": "r²SCAN", "program": "our DFT code", "energy_above_hull_meV_per_atom": 44, "magnetic_order": "none"}, "notes_on_the_results": {"notes": ["The remaining notes are on the crystal's structure and ground state.", "Without spin–orbit coupling, a wide gap in r²SCAN of an oxide of Bi is typically within about 10% of the measured edge of absorption."]}, "run_times": {"this_property": ["Our DFT code, r²SCAN single point with density of states (10 atoms, 5×5×5 k-mesh, 12×12×12 k-mesh for the density of states): 42 s on 16 vCPUs (Intel Xeon)."]}}